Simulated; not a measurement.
{"formula": "La3P2Se", "space_group": "Immm", "property": "Bader charges", "method": {"name": "r²SCAN+rVV10, with Bader's analysis of the density", "program": "our DFT code", "known_error": "In our tests on over 100 crystals, our DFT code's and VASP's mean charges of an element differed by 0.01 e in the median, and by about 0.3 e at most, in perchlorates, where our DFT code's match a calculation with all the electrons."}, "notes": ["A Bader charge is not an oxidation state: in a salt it's usually smaller, and in an alloy it also counts how the atoms share the space.", "Our own script averages the atoms' charges, and gives any maximum of the density on a bond between two like atoms of a non-metal or metalloid to those atoms.", "Electrons between the atoms, as in an electride, count as an atom's unless the density has a maximum there."], "values": {"mean_charges_e": {"La": 1.67, "P": -1.8, "Se": -1.4}, "mean_basin_volumes_Å3": {"La": 22.6, "P": 32.9, "Se": 32.9}}, "structure": {"cell": {"a": 4.272, "b": 6.054, "c": 12.872}, "sites": [["La", "2a", 0, 0, 0], ["La", "4i", 0, 0, 0.3254], ["P", "4j", 0.5, 0, 0.1651], ["Se", "2d", 0.5, 0, 0.5]], "relaxed_in": "r²SCAN+rVV10", "starting_structure": "a calculated one from the Open Quantum Materials Database"}, "ground_state": {"method": "r²SCAN+rVV10", "program": "our DFT code", "energy_above_hull_meV_per_atom": 0, "magnetic_order": "none"}, "run_times": {"this_property": ["Our DFT code, r²SCAN+rVV10 single point with Bader charges (6 atoms, 540 k-points): 26 s on 4 vCPUs (AMD EPYC)."]}}